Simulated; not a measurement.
{"material": "amorphous SiO₂/largely crystalline HfO₂ with an oxide layer of 50% Ra and 50% Th", "family": "dipole layers between amorphous silica and largely crystalline hafnia", "design": {"dopant": "Ra", "codopant": "Th", "share": 50}, "added_cations_1e14_per_cm2": {"Ra": 3.63, "Th": 3.63}, "method": "Learned potentials made this structure. NEP89 quenched the two films, and PET-MAD relaxed them, and then, with every mass set to 25 u, melted the middle of the stack at 5000 K, held it at 3200 K for 4.5 ps, cooled it to 1400 K in 9 ps and then to 100 K, and relaxed it. r²SCAN at 500 eV (PAW, Γ point, dipole correction) then relaxed it for up to 12 steps, towards 0.12 eV/Å. Atoms tagged 0 stayed where the potentials put them, and those tagged 2 moved as one body. The undoped stacks' and crystalline oxides' values were calculated beforehand in the DFT code, with the same PAW files. A threshold shift is the vacuum step of a blank, which is the same stack with a layer of HfO₂, less this stack's.", "check_against_measurements": "This method missed its check: for six elements, differences between mean shifts were 0.32 V off, where 0.25 was allowed and predicting no change gives 0.44. That supports a large change's direction, and not its size. The other quantities are unchecked. No measured shift was compared for Ra. No measured shift was compared for Th.", "limits": "There is no silicon channel, gate metal or fixed charge, and the layer was put at the interface by hand. The potentials have no explicit long-range electrostatics. PET-MAD's energies favour large dipoles more than r²SCAN's do, so it probably exaggerates differences between layers. The slab's free faces can set its gap. The melt's height is fixed by an assumed volume for each oxide, which the added thickness mostly repeats.", "note": "This is one small glass. Its step scatters from glass to glass by 0.6 to 1.2 V, depending on the layer, so only the mean of many is a prediction. A state's shares are as the DFT code divides it among the atoms, and another division would give other shares.", "zero_of_the_shifts": "The blank only adds HfO₂ to HfO₂, which should shift nothing, yet its vacuum step lies 0.26 ± 0.05 V from that of the stack with no layer, for an unknown cause. So the zero of these shifts is unsure by about that much, and those from the blank were mostly more negative than the measured ones.", "threshold_shift_of_all_cells_V": {"mean": -0.759, "standard_error": 0.076, "cells": 128, "mean_from_the_stack_with_no_layer": -0.494}, "r2SCAN": {"vacuum_step_hafnia_less_silica_eV": -1.511, "slab_gap_eV": 4.072, "highest_filled_state_shares": {"O": 0.95, "Si": 0.0, "Hf": 0.04, "Ra": 0.01, "Th": 0.0}, "lowest_empty_state_shares": {"O": 0.46, "Si": 0.0, "Hf": 0.48, "Ra": 0.01, "Th": 0.04}, "threshold_shift_V": 0.42, "largest_force_left_eV_per_angstrom": 0.07, "dopants": {"Ra": {"effective_coordination_number": 6.84, "oxygen_bond_angstrom": 2.869, "share_of_its_oxygens_on_Si": 0.13, "share_of_its_oxygens_on_Hf": 0.91}, "Th": {"effective_coordination_number": 5.13, "oxygen_bond_angstrom": 2.295, "share_of_its_oxygens_on_Si": 0.55, "share_of_its_oxygens_on_Hf": 0.55}}, "Si_O_Si_bridges": 41, "oxygens_on_one_Si": 14, "O_O_bonds": 0}, "structure_from_the_learned_potentials": {"cell_angstrom": [10.5, 10.5, 30.0], "elements": "O O O Si O O Si Si O O O O O O Si O O Si Si O O O Si O O Si Si Si Si O O O Si Si O O O O O O O O O Si O Si O O O O O O Si Si Si O Si O Si O Si O O Si O Si Si O O O O O O O Hf Hf O O O Hf O O O Hf O Hf Hf O O O O Hf O Hf O O Hf O Hf O Hf O O Hf O Hf O O O O O O Hf O O O O Hf Hf Hf O O O O O Hf O Hf O O O Hf Hf Hf O O Hf O Hf O O O O O Ra Th O Th Th O Ra O O Th O O O O O Ra Ra O O O", "tags": "01010100010011000111100111110000001010000111001100110011100000001111001121211112211112222111111121111222212212222111221122211112121121122122112111111111111111111111", "positions_angstrom": [[1.491, 1.993, 8.806], [2.136, 4.346, 13.154], [9.067, 2.102, 5.3], [6.248, 9.462, 10.804], [9.126, 8.83, 7.458], [5.914, 4.827, 14.31], [10.117, 4.784, 8.182], [3.852, 3.66, 6.469], [1.049, 8.034, 7.525], [5.254, 8.492, 10.014], [8.272, 7.332, 5.458], [5.706, 0.946, 8.027], [7.532, 2.062, 9.825], [0.292, 10.194, 8.781], [5.2, 6.271, 7.084], [8.322, 10.027, 5.263], [3.523, 3.583, 8.029], [0.763, 0.866, 9.736], [3.153, 4.529, 11.864], [8.839, 3.608, 11.677], [9.244, 8.707, 12.377], [2.605, 4.09, 5.557], [10.39, 8.672, 8.46], [3.761, 1.816, 10.099], [9.912, 6.182, 11.87], [8.608, 2.113, 11.056], [7.875, 8.237, 13.122], [9.04, 5.08, 11.017], [1.323, 4.971, 5.932], [8.034, 4.657, 5.654], [4.728, 7.453, 6.078], [4.507, 6.543, 8.531], [7.152, 0.854, 8.778], [3.943, 8.838, 6.374], [2.754, 8.179, 10.204], [4.949, 4.838, 6.38], [10.007, 4.786, 9.751], [9.481, 3.463, 7.478], [6.614, 1.457, 5.582], [8.233, 0.871, 7.559], [0.058, 4.29, 5.192], [7.297, 9.998, 9.684], [3.808, 5.996, 11.76], [3.992, 7.962, 9.186], [1.112, 4.947, 7.56], [1.286, 8.006, 5.912], [10.047, 1.544, 10.549], [1.131, 8.238, 12.102], [4.82, 10.1, 5.947], [6.773, 6.34, 7.345], [8.793, 2.73, 14.936], [10.116, 7.93, 9.886], [9.26, 3.594, 5.861], [5.319, 1.043, 6.437], [2.826, 2.871, 9.31], [1.708, 0.132, 10.896], [5.223, 5.866, 15.366], [9.29, 6.03, 7.543], [9.034, 8.709, 5.833], [0.013, 8.662, 5.184], [8.076, 6.075, 6.461], [2.578, 8.879, 5.524], [1.52, 6.485, 5.435], [8.101, 0.973, 5.936], [6.733, 8.368, 11.95], [2.291, 9.136, 11.432], [10.238, 7.722, 11.499], [2.44, 3.975, 10.489], [3.565, 8.89, 7.953], [4.25, 2.17, 6.041], [3.785, 5.14, 15.709], [7.55, 5.638, 10.803], [6.922, 5.409, 24.11], [3.325, 2.224, 14.749], [4.21, 5.646, 24.21], [4.838, 9.196, 20.562], [9.23, 9.703, 19.642], [10.37, 3.217, 19.916], [3.311, 9.665, 12.54], [4.326, 1.743, 24.249], [8.234, 0.294, 24.252], [10.38, 8.653, 16.944], [10.046, 1.11, 18.221], [8.552, 8.075, 20.556], [7.669, 9.262, 14.357], [6.991, 7.336, 23.423], [1.428, 3.602, 22.64], [5.288, 7.359, 24.642], [0.007, 3.526, 24.229], [8.212, 3.54, 17.714], [1.221, 0.188, 20.667], [9.686, 2.46, 16.7], [5.119, 7.309, 14.57], [5.933, 8.849, 15.717], [8.518, 1.206, 21.787], [2.67, 2.333, 18.246], [9.584, 9.117, 24.045], [10.298, 7.152, 20.762], [3.919, 5.374, 20.408], [8.309, 0.657, 16.282], [10.044, 1.183, 20.312], [8.05, 8.094, 24.816], [8.337, 6.219, 22.278], [9.2, 5.146, 23.803], [5.717, 1.993, 22.816], [1.506, 3.924, 18.739], [2.74, 2.153, 23.167], [4.92, 5.433, 22.395], [8.084, 6.389, 19.339], [2.356, 5.059, 23.646], [3.004, 0.035, 24.409], [8.509, 9.05, 22.334], [6.412, 3.915, 22.661], [7.781, 3.996, 20.948], [3.396, 9.547, 22.052], [2.462, 6.498, 21.304], [10.283, 6.806, 24.289], [4.199, 8.973, 23.879], [6.04, 7.189, 18.41], [9.012, 9.8, 17.594], [4.657, 3.694, 24.724], [5.518, 0.054, 24.369], [8.045, 3.333, 23.708], [5.128, 0.049, 15.394], [2.832, 5.344, 18.721], [9.508, 5.201, 20.324], [5.694, 2.272, 18.488], [9.411, 1.838, 23.586], [0.368, 1.135, 15.445], [0.232, 0.388, 24.196], [0.877, 3.724, 16.538], [6.765, 3.772, 19.202], [6.854, 0.153, 22.743], [2.412, 3.869, 15.056], [5.809, 0.416, 20.915], [2.903, 7.386, 24.105], [1.713, 0.257, 22.676], [4.81, 8.289, 17.255], [1.319, 6.864, 22.898], [5.824, 8.807, 22.476], [0.391, 1.911, 22.168], [0.038, 5.048, 22.184], [0.861, 8.833, 23.012], [7.459, 8.5, 17.173], [1.692, 7.938, 19.126], [4.056, 1.796, 19.949], [6.295, 6.085, 16.573], [5.946, 5.846, 12.316], [3.956, 1.319, 12.199], [3.734, 10.172, 19.254], [9.047, 6.208, 16.276], [4.494, 3.602, 12.198], [5.23, 3.604, 20.774], [9.236, 0.65, 14.132], [7.786, 6.728, 13.607], [5.563, 5.285, 18.948], [8.169, 1.24, 12.333], [5.68, 0.237, 11.583], [0.098, 5.446, 18.664], [2.683, 0.182, 16.458], [6.133, 2.499, 15.805], [4.454, 7.326, 19.824], [2.458, 3.706, 20.758], [6.683, 8.527, 19.854]]}, "structure_after_r2SCAN": {"cell_angstrom": [10.5, 10.5, 30.0], "elements": "O O O Si O O Si Si O O O O O O Si O O Si Si O O O Si O O Si Si Si Si O O O Si Si O O O O O O O O O Si O Si O O O O O O Si Si Si O Si O Si O Si O O Si O Si Si O O O O O O O Hf Hf O O O Hf O O O Hf O Hf Hf O O O O Hf O Hf O O Hf O Hf O Hf O O Hf O Hf O O O O O O Hf O O O O Hf Hf Hf O O O O O Hf O Hf O O O Hf Hf Hf O O Hf O Hf O O O O O Ra Th O Th Th O Ra O O Th O O O O O Ra Ra O O O", "tags": "01010100010011000111100111110000001010000111001100110011100000001111001121211112211112222111111121111222212212222111221122211112121121122122112111111111111111111111", "positions_angstrom": [[1.491, 1.993, 8.806], [2.216, 4.242, 13.092], [9.067, 2.102, 5.3], [6.267, 9.439, 10.774], [9.126, 8.83, 7.458], [6.108, 4.542, 14.067], [10.117, 4.784, 8.182], [3.852, 3.66, 6.469], [1.049, 8.034, 7.525], [5.214, 8.534, 9.987], [8.272, 7.332, 5.458], [5.706, 0.946, 8.027], [7.547, 2.08, 9.792], [0.26, 10.195, 8.808], [5.2, 6.271, 7.084], [8.322, 10.027, 5.263], [3.523, 3.583, 8.029], [0.769, 0.869, 9.747], [3.176, 4.513, 11.768], [8.809, 3.615, 11.662], [9.284, 8.646, 12.23], [2.605, 4.09, 5.557], [10.39, 8.672, 8.46], [3.752, 1.781, 10.045], [10.037, 6.109, 11.823], [8.601, 2.122, 11.041], [7.93, 8.135, 12.982], [9.092, 5.06, 10.977], [1.323, 4.971, 5.932], [8.034, 4.657, 5.654], [4.728, 7.453, 6.078], [4.507, 6.543, 8.531], [7.152, 0.854, 8.778], [3.943, 8.838, 6.374], [2.709, 8.147, 10.162], [4.949, 4.838, 6.38], [10.071, 4.707, 9.744], [9.481, 3.463, 7.478], [6.614, 1.457, 5.582], [8.233, 0.871, 7.559], [0.058, 4.29, 5.192], [7.314, 9.98, 9.646], [3.795, 5.992, 11.664], [3.975, 7.953, 9.18], [1.112, 4.947, 7.56], [1.286, 8.006, 5.912], [10.075, 1.556, 10.599], [1.171, 8.197, 12.116], [4.82, 10.1, 5.947], [6.773, 6.34, 7.345], [9.009, 2.565, 14.68], [10.184, 7.856, 9.842], [9.26, 3.594, 5.861], [5.319, 1.043, 6.437], [2.828, 2.853, 9.293], [1.695, 0.105, 10.91], [5.444, 5.543, 15.167], [9.29, 6.03, 7.543], [9.034, 8.709, 5.833], [0.013, 8.662, 5.184], [8.076, 6.075, 6.461], [2.578, 8.879, 5.524], [1.52, 6.485, 5.435], [8.101, 0.973, 5.936], [6.775, 8.29, 11.834], [2.31, 9.101, 11.41], [10.319, 7.648, 11.442], [2.406, 3.97, 10.428], [3.565, 8.89, 7.953], [4.25, 2.17, 6.041], [4.016, 4.822, 15.559], [7.654, 5.678, 10.665], [7.12, 5.132, 23.798], [3.522, 2.017, 14.452], [4.408, 5.369, 23.897], [5.028, 8.912, 20.257], [9.453, 9.435, 19.33], [10.57, 2.953, 19.617], [3.367, 9.596, 12.481], [4.524, 1.466, 23.937], [8.432, 0.018, 23.939], [10.612, 8.471, 16.614], [10.271, 0.855, 17.922], [8.781, 7.82, 20.246], [7.744, 9.182, 14.182], [7.189, 7.06, 23.111], [1.626, 3.325, 22.328], [5.486, 7.082, 24.33], [0.205, 3.249, 23.917], [8.44, 3.333, 17.467], [1.457, -0.046, 20.348], [9.883, 2.236, 16.422], [5.251, 6.971, 14.348], [6.072, 8.545, 15.498], [8.724, 0.918, 21.474], [2.866, 2.074, 17.917], [9.782, 8.84, 23.732], [10.508, 6.885, 20.498], [4.13, 5.089, 20.118], [8.593, 0.472, 16.004], [10.263, 0.914, 19.994], [8.248, 7.818, 24.504], [8.535, 5.942, 21.966], [9.398, 4.869, 23.491], [5.915, 1.716, 22.504], [1.712, 3.665, 18.455], [2.938, 1.876, 22.855], [5.118, 5.156, 22.082], [8.31, 6.137, 19.016], [2.554, 4.782, 23.334], [3.202, -0.242, 24.096], [8.707, 8.773, 22.022], [6.61, 3.638, 22.349], [7.988, 3.728, 20.653], [3.601, 9.292, 21.749], [2.671, 6.208, 21.014], [10.481, 6.529, 23.977], [4.397, 8.696, 23.567], [6.267, 6.9, 18.162], [9.218, 9.552, 17.291], [4.855, 3.416, 24.412], [5.716, -0.223, 24.057], [8.243, 3.056, 23.396], [5.232, -0.288, 15.262], [3.066, 5.055, 18.421], [9.713, 4.95, 20.019], [5.913, 2.002, 18.18], [9.609, 1.561, 23.274], [0.632, 1.032, 15.094], [0.43, 0.112, 23.884], [1.053, 3.56, 16.317], [6.972, 3.49, 18.909], [7.052, -0.124, 22.431], [2.593, 3.625, 14.925], [5.994, 0.143, 20.608], [3.101, 7.11, 23.793], [1.911, -0.02, 22.364], [4.969, 7.921, 17.02], [1.517, 6.587, 22.585], [6.022, 8.53, 22.164], [0.587, 1.638, 21.861], [0.232, 4.763, 21.875], [1.059, 8.556, 22.7], [7.638, 8.274, 16.91], [1.926, 7.564, 18.759], [4.255, 1.508, 19.612], [6.533, 5.783, 16.335], [5.983, 5.728, 12.173], [3.974, 1.281, 12.168], [3.944, 9.889, 18.933], [9.262, 5.892, 16.069], [4.537, 3.601, 11.995], [5.43, 3.305, 20.484], [9.444, 0.496, 13.851], [7.875, 6.629, 13.458], [5.784, 5.01, 18.698], [8.126, 1.213, 12.266], [5.734, 0.205, 11.571], [0.344, 5.222, 18.401], [2.765, -0.157, 16.275], [6.317, 2.147, 15.509], [4.676, 7.031, 19.584], [2.656, 3.423, 20.453], [6.892, 8.259, 19.587]]}, "run_times": ["melt and quench of 2 cells with the learned potential PET-MAD, 64 runs (164 atoms): 2,146 to 8,077 s each on 4 vCPUs (AMD EPYC, Intel Xeon).", "r²SCAN relaxation, 128 runs (164 atoms): 296 to 2,464 s each on 16 vCPUs (AMD EPYC, Intel Xeon).", "HSE06 single point, 4 runs (164 atoms): 992 to 1,272 s each on 16 vCPUs (Intel Xeon)."]}